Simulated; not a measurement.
{"material": "amorphous In₇₇Ga₁₄Zr₉ oxide", "family": "amorphous oxide semiconductors", "design": {"base": "In", "second": "Zr", "second_percent": 9, "third": "Ga", "third_percent": 14, "fourth": null, "fourth_percent": 0}, "nominal_atomic_percent": {"Ga": 5.5, "In": 30.26, "O": 60.71, "Zr": 3.54}, "method": "One cell of this glass, which learned potentials quenched from the melt and DFT then relaxed. One cell's values scatter about the glass's. Springs kept the hot anions from pairing. So fast a quench leaves more disorder than a real glass has, and the composition may really crystallise or unmix. VASP then calculated the cells in r²SCAN+rVV10 at one k-point, without spin. A cell counts as relaxed if no force is over 0.15 eV/Å. A learned potential proposes how the ions follow a strain or a field, and directions in which it slides are pinned. That can leave one cell's modulus a fifth too high. The moduli are Voigt's averages, an upper bound. Neighbours are counted within 1.32 times the cation's usual distance to its three nearest anions, and their means are over the cations. The mean bond length averages each kind of bond's median. The formation energy is from the elements' crystals and molecules, whose runs had their own cutoff and k-meshes, with no correction. The electrons' responses are plain r²SCAN's. The spectrum is of independent electrons on a finer mesh, with the empty bands raised by HSE06's shift. Tauc's line is fitted where α is 30,000 to 200,000 per cm, and no gap is given where it ends well below the cells' lowest transitions. The index is at 633 nm, from ε∞ in a finite field, with that spectrum's dispersion.", "check_against_measurements": {"summary": "Against measurements on dense films and bulk glasses of oxides and oxynitrides, this method's mean error, and its root-mean-square error in a change, were: density 1% low and 5% (45 cases); Young's modulus 18% low and 21% (29 cases); index 1% high and 3% (34 cases); dielectric constant κ 3% low and 37% (76 cases); Tauc gap 13% low and 23% (31 cases, and 1 with no value). Over amorphous materials of all sorts, they were 1% high and 2% for 50 bond lengths, and 1% high and 13% for 53 coordination numbers. No formation energy or thermal conductivity was compared.", "properties": {"density": {"bar": "met", "least_change_taken_as_resolved": "12%"}, "Young's modulus": {"bar": "missed, with an error in a change of 21% (23% among films), against a bar of 11% and 64% for predicting no change", "least_change_taken_as_resolved": "26%"}, "refractive index": {"bar": "missed, with an error in a change of 4.1% among films, against a bar of 3.5% and 19% for predicting no change", "least_change_taken_as_resolved": "7%"}, "dielectric constant κ": {"bar": "missed, with an error in a change of 37% (45% among films), against a bar of 15% and 90% for predicting no change", "least_change_taken_as_resolved": "57%"}, "mean bond length": {"bar": "missed, with an error in a change of 2.7% among films, against a bar of 2% and 22% for predicting no change", "least_change_taken_as_resolved": "4%"}, "mean coordination number": {"bar": "missed, with an error in a change of 13% (15% among films), against a bar of 10% and 69% for predicting no change", "least_change_taken_as_resolved": "17%"}}}, "atoms_in_the_cell": {"Ga": 6, "In": 30, "O": 60, "Zr": 3}, "density_g_per_cm3": 6.495, "youngs_modulus_gpa": 103.21, "mean_coordination": 5.538, "mean_bond_length_angstrom": 2.122, "formation_energy_ev_per_atom": -1.975, "bulk_modulus_gpa": 97.987, "shear_modulus_gpa": 38.963, "failures": [], "structure_from_the_learned_potential": {"cubic_cell_side_angstrom": 10.956, "positions_angstrom": {"Ga": [[7.537, 3.105, 8.344], [3.034, 9.895, 10.421], [0.281, 10.395, 5.295], [6.414, 2.817, 3.227], [3.904, 2.029, 1.264], [7.413, 5.157, 5.539]], "In": [[4.294, 1.46, 9.243], [8.914, 10.95, 2.823], [1.076, 10.652, 1.886], [3.828, 7.293, 9.516], [3.613, 7.643, 1.873], [8.981, 1.953, 5.447], [5.041, 4.756, 7.958], [8.783, 7.964, 5.065], [5.193, 2.052, 6.237], [10.253, 7.639, 2.104], [2.064, 5.933, 7.129], [8.377, 5.409, 10.589], [7.521, 7.823, 8.172], [1.374, 5.172, 1.344], [3.669, 4.582, 4.223], [3.396, 10.854, 3.96], [4.765, 7.316, 5.943], [0.002, 7.598, 9.721], [5.7, 10.098, 1.307], [7.509, 0.063, 7.611], [8.843, 10.114, 10.571], [2.048, 3.668, 9.383], [0.422, 0.297, 9.108], [6.361, 9.978, 4.648], [6.799, 6.784, 2.792], [9.045, 4.341, 3.1], [2.996, 9.848, 6.962], [10.107, 2.557, 0.52], [10.067, 4.976, 7.186], [5.196, 4.593, 0.369]], "O": [[9.727, 1.074, 10.137], [5.487, 8.345, 2.517], [8.559, 6.462, 6.6], [1.272, 0.331, 4.014], [7.006, 4.618, 3.631], [8.711, 1.797, 7.498], [4.541, 9.327, 5.425], [2.437, 3.084, 4.986], [0.751, 3.753, 10.919], [4.007, 5.357, 6.178], [1.036, 3.938, 7.467], [6.766, 0.78, 5.734], [10.627, 8.441, 4.144], [6.206, 1.645, 8.359], [7.589, 9.127, 6.467], [2.651, 1.339, 2.36], [3.197, 7.769, 7.417], [8.651, 3.883, 1.039], [10.161, 9.601, 1.449], [10.62, 1.331, 2.171], [4.399, 8.759, 0.09], [7.629, 10.796, 1.143], [9.052, 4.165, 5.385], [0.288, 6.438, 8.09], [10.535, 6.35, 0.457], [8.872, 6.52, 3.189], [7.286, 9.737, 9.198], [3.564, 6.736, 3.934], [3.412, 0.775, 5.966], [5.041, 2.968, 4.41], [0.059, 4.044, 2.733], [0.113, 2.306, 5.275], [10.289, 9.489, 9.189], [0.814, 0.193, 6.968], [6.641, 3.95, 6.772], [1.659, 9.124, 5.567], [3.729, 3.055, 10.628], [3.723, 10.439, 8.768], [2.684, 3.959, 2.479], [6.554, 6.786, 4.969], [8.104, 2.065, 3.449], [5.318, 0.182, 3.167], [2.572, 9.319, 2.687], [5.486, 2.934, 1.652], [7.872, 9.132, 3.533], [9.504, 10.898, 4.909], [1.924, 1.7, 8.722], [8.697, 7.271, 9.748], [1.044, 6.023, 5.33], [1.607, 10.935, 10.88], [3.886, 2.913, 7.643], [4.411, 0.491, 0.254], [3.194, 5.359, 8.889], [6.348, 4.239, 9.561], [8.946, 4.234, 8.845], [1.353, 7.012, 2.324], [2.023, 8.263, 10.071], [6.669, 5.994, 0.863], [5.615, 6.905, 8.138], [3.568, 6.002, 0.556]], "Zr": [[1.196, 2.523, 3.465], [1.602, 7.547, 4.304], [1.707, 2.132, 6.601]]}}, "structure_relaxed_by_dft": {"cubic_cell_side_angstrom": 10.922, "positions_angstrom": {"Ga": [[7.535, 3.092, 8.341], [3.028, 9.907, 10.41], [0.259, 10.314, 5.267], [6.392, 2.79, 3.208], [3.831, 2.112, 1.292], [7.38, 5.135, 5.518]], "In": [[4.301, 1.466, 9.239], [8.885, 10.911, 2.804], [1.061, 10.607, 1.88], [3.807, 7.291, 9.484], [3.614, 7.63, 1.855], [8.939, 1.939, 5.434], [5.027, 4.742, 7.941], [8.767, 7.939, 5.062], [5.177, 2.043, 6.227], [10.221, 7.595, 2.087], [2.063, 5.913, 7.1], [8.374, 5.405, 10.563], [7.499, 7.796, 8.152], [1.392, 5.139, 1.317], [3.677, 4.558, 4.191], [3.388, 10.806, 3.957], [4.756, 7.306, 5.942], [0.003, 7.588, 9.687], [5.664, 10.101, 1.306], [7.506, 0.063, 7.598], [8.793, 10.044, 10.533], [2.042, 3.652, 9.341], [0.385, 0.306, 9.067], [6.358, 9.952, 4.633], [6.782, 6.793, 2.795], [9.022, 4.319, 3.095], [2.968, 9.831, 6.961], [10.052, 2.536, 0.505], [10.044, 4.961, 7.152], [5.203, 4.599, 0.369]], "O": [[9.649, 1.053, 10.104], [5.466, 8.351, 2.529], [8.534, 6.443, 6.598], [1.248, 0.318, 4.006], [6.964, 4.608, 3.618], [8.721, 1.784, 7.494], [4.538, 9.315, 5.417], [2.42, 3.091, 4.958], [0.764, 3.689, 10.895], [4.002, 5.342, 6.153], [1.036, 3.928, 7.436], [6.768, 0.795, 5.719], [10.606, 8.437, 4.138], [6.205, 1.634, 8.356], [7.569, 9.105, 6.447], [2.62, 1.307, 2.365], [3.182, 7.756, 7.402], [8.616, 3.875, 1.043], [10.114, 9.549, 1.421], [10.567, 1.32, 2.164], [4.397, 8.741, 0.088], [7.594, 10.767, 1.135], [9.028, 4.148, 5.363], [0.284, 6.443, 8.043], [10.506, 6.298, 0.437], [8.858, 6.489, 3.199], [7.23, 9.7, 9.171], [3.57, 6.698, 3.903], [3.398, 0.781, 5.957], [5.021, 2.943, 4.397], [0.081, 4.04, 2.723], [0.097, 2.291, 5.26], [10.233, 9.461, 9.114], [0.812, 0.162, 6.939], [6.624, 3.92, 6.755], [1.691, 9.084, 5.531], [3.723, 3.081, 10.582], [3.737, 10.415, 8.747], [2.732, 3.886, 2.412], [6.536, 6.782, 4.962], [8.093, 2.06, 3.427], [5.318, 0.213, 3.17], [2.563, 9.276, 2.682], [5.483, 2.927, 1.625], [7.855, 9.077, 3.505], [9.446, 10.847, 4.898], [1.904, 1.683, 8.684], [8.67, 7.283, 9.747], [1.04, 5.983, 5.298], [1.559, 10.911, 10.841], [3.871, 2.91, 7.634], [4.346, 0.514, 0.279], [3.178, 5.357, 8.866], [6.351, 4.233, 9.536], [8.953, 4.228, 8.833], [1.339, 6.971, 2.312], [2.007, 8.259, 10.052], [6.667, 6.005, 0.87], [5.601, 6.877, 8.115], [3.558, 5.987, 0.553]], "Zr": [[1.176, 2.495, 3.455], [1.62, 7.509, 4.28], [1.697, 2.113, 6.574]]}}, "run_times": ["melt and quench on the learned potential PET-MAD-S 1.6 (with VASP's single points, to correct its pressure), 6 runs (97 to 102 atoms): 3,561 to 6,061 s each on 16 vCPUs (AMD EPYC, Intel Xeon).", "r²SCAN+rVV10 relaxation in VASP, 6 runs (97 to 102 atoms): 999 to 8,737 s each on 16 vCPUs (AMD EPYC, Intel Xeon).", "r²SCAN response to a field in VASP, 4 runs (99 to 102 atoms): 1,322 to 3,288 s each on 16 vCPUs (AMD EPYC, Intel Xeon).", "r²SCAN+rVV10 force constants in VASP, 4 runs (99 to 102 atoms): 1,206 to 2,122 s each on 16 vCPUs (AMD EPYC).", "r²SCAN+rVV10 elastic constants in VASP, 6 runs (97 to 102 atoms): 2,328 to 4,510 s each on 16 vCPUs (AMD EPYC, Intel Xeon).", "HSE06 levels in VASP, 4 runs (99 to 102 atoms): 334 to 456 s each on 16 vCPUs (AMD EPYC).", "r²SCAN optical spectrum in VASP, 4 runs (99 to 102 atoms): 2,017 to 2,333 s each on 16 vCPUs (AMD EPYC)."]}